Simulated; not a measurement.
{"formula": "Ga8SbAs7", "space_group": "F-43m", "property": "point defect", "of": {"defect": "Tb on Ga's site", "site": ["Ga", "16e", 0.6247, 0.6247, 0.6247]}, "method": {"name": "HSE06 supercell at one k-point, with the atoms relaxed from where r²SCAN left them after a search in PBEsol, and corrected for its size, with r²SCAN's changes of energy in a larger supercell of 128 atoms, with the 4f electrons of Tb held in the core, as many as Tb³⁺ has", "program": "VASP 6.6.1, with our DFT code for the band gap and the permittivities, and pydefect 0.10.1 for the correction", "known_error": "This sort of defect wasn't checked systematically, but donors' levels deeper than 0.1 eV were 0.3 eV from measured ones on average, and anion vacancies' 0.5 eV; any level at which the 4f shell of Tb gains or loses an electron is missing, and so is any charge that needs one; those tests had no larger supercell and no relaxation in the hybrid."}, "notes": ["The 4f electrons of Tb are held in the core, so any band edge, level or trapping that they would bring is left out.", "An electron that might trap itself beside it wasn't sought. Only the nearest neighbours are listed, so longer bonds may be left out. An element's sites are numbered in the order in which the structure lists them.", "The remaining notes are on the crystal's structure and ground state.", "With spin–orbit coupling a gap in r²SCAN is usually too narrow, so it needn't be nearer the real one than the gap without."], "caution": "The crystal's structure or ground state is in some doubt; see the notes after the results.", "structure": {"cell": {"a": 11.455}, "sites": [["Ga", "16e", 0.1295, 0.1295, 0.1295], ["Ga", "16e", 0.6247, 0.6247, 0.6247], ["Sb", "4a", 0, 0, 0], ["As", "4b", 0.5, 0.5, 0.5], ["As", "24g", 0.0001, 0.25, 0.25]], "relaxed_in": "r²SCAN", "starting_structure": "an ordered model of a disordered alloy, made by putting other elements into a structure from the Materials Project or the Crystallography Open Database and relaxing it with the learned potential PET-OMat"}, "values": {"host_band_gap_eV": 0.91, "stable_charges": [0], "transition_levels": []}, "ground_state": {"method": "r²SCAN", "program": "our DFT code", "energy_above_hull_meV_per_atom": 18, "magnetic_order": "none"}, "notes_on_the_results": {"notes": ["Charges from +2 to −2 were calculated, in a supercell of 64 atoms whose images lie 11.5 Å apart. There, at one mean-value k-point, away from Γ, VASP relaxed 31 defect structures with PBEsol, and then, with r²SCAN, the best at each charge that the defect held. A relaxation stops, often at its first step in the second functional, once it is predicted to gain under 4 meV more in the first or 8 meV in the second, and that gain is counted. One that runs out of steps may have up to 50 meV left. The size correction (after Kumagai and Oba) uses a static permittivity of 13.2, from our DFT code's perturbation theory with r²SCAN. That functional gives this crystal a direct gap of only 0.55 eV, so the permittivity is a rough one, from a coarse k-mesh that avoids the points of high symmetry. Each of two sites of Ga had its own search through the charges. The numbers here are for the site Ga2, on which the defect costs least in r²SCAN, to within 0.1 eV, in mid-gap.", "VASP then relaxed the perfect cell and one of the defect's structures in HSE06, on the same lattice. The perfect cell's atoms hardly moved. The valence-band top is the perfect cell's highest level, moved by r²SCAN's step from its k-point to the true top, and the gap of 0.9 eV is HSE06's by our DFT code. These values leave out spin–orbit coupling, which narrows the ground state's gap by 0.14 eV.", "With r²SCAN, VASP also relaxed the states that are stable or nearly so in a larger supercell, of 128 atoms whose images lie 16.2 Å apart, and corrected them likewise. That changed their energies by 0.00 eV at 0. HSE06 wasn't run in that cell, and its energies at those charges are given the same changes.", "The defect is neutral at every Fermi level, with no level found in the gap. No positive state was found to be stable in the gap. No negative state was found to be stable in the gap.", "Counting from the valence-band top, the study from r²SCAN's energies, in the same gap, has no level in the gap.", "At a charge of 0, it has 4 As at 2.72 to 2.76 Å, where Ga had 4 As at 2.48 Å.", "The defect's own relaxation in HSE06 gained 0.00 eV at 0.", "The levels on the other site are only for information, and are from r²SCAN's energies in the first supercell, counted from HSE06's valence-band top. On Ga1 it costs 0.37 eV more in mid-gap, and has no level in the gap.", "The remaining notes are on the crystal's structure and ground state.", "Without spin–orbit coupling, a narrow gap in r²SCAN of a compound of Sb, Te, Hg or Tl can be too wide as well as too narrow."]}, "run_times": {"this_property": ["Our DFT code, r²SCAN single point (16 atoms, 3×3×3 k-mesh): 9 s on 4 vCPUs (Intel Xeon Platinum 8488C).", "Our DFT code, HSE06 single point (16 atoms, 4×4×4 k-mesh): 40 s on 16 vCPUs (AMD EPYC).", "Our DFT code, r²SCAN single point with band energies (16 atoms, 4×4×4 k-mesh, bands at 4 k-points): 15 s on 4 vCPUs (Intel Xeon 6975P-C).", "Our DFT code, r²SCAN DFPT permittivity and Born charges with their ground state (16 atoms, 3×3×3 k-mesh): 7.4 min on 4 vCPUs (Intel Xeon Platinum 8175M).", "Our DFT code, r²SCAN DFPT Γ-point phonons with their ground state (16 atoms, 3×3×3 k-mesh): 15 min on 16 vCPUs (AMD EPYC).", "pydefect, finite-size charge corrections, 31 runs: 2 to 3 s each on 4 vCPUs (AMD EPYC), summing to 67 s.", "Its runs, timed or not, include those on the perfect crystal, and the semilocal search for the defect's structures."]}}